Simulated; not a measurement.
{"formula": "K2AlHF4", "space_group": "P4/mmm", "property": "effective masses", "method": {"name": "r²SCAN without spin–orbit coupling or phonons, as the bare bands' conductivity masses, averaged over each edge's carriers at 300 K", "program": "The DFT code and BoltzTraP2 26.3.1", "known_error": "We have no test on bands as narrow as its holes', whose masses depend strongly on the functional, and whose real carriers often hop as small polarons, while in our tests the electrons' masses of 12 semiconductors were 8% off HSE06's."}, "notes": ["A carrier's mass is the harmonic mean over directions.", "The distance to the next band is the least at one k-point, among the states within 0.1 eV of the edge.", "Values are capped at 50 mₑ. A heavier mass is only rough, and the interpolation's noise can make it far too light.", "The remaining notes are on the crystal's structure and ground state.", "The gap of a halide in r²SCAN is typically 25 to 35% too narrow, by our tests."], "values": {"electron_mass_mₑ": 1.8, "electron_masses_by_direction_mₑ": {"in the ab plane": 1.5, "along c": 2.9}, "electron_density_of_states_mass_mₑ": 1.9, "effective_density_of_conduction_states_at_300_K_per_cm3": 6.6e+19, "conduction_bottom_at": "Γ", "distance_to_the_next_conduction_band_eV": 2.16, "hole_mass_mₑ": 7.5, "hole_masses_by_direction_mₑ": {"in the ab plane": "over 50", "along c": 2.8}, "hole_density_of_states_mass_mₑ": 10, "effective_density_of_valence_states_at_300_K_per_cm3": 8e+20, "valence_top_at": "A", "distance_to_the_next_valence_band_eV": 1.47}, "structure": {"cell": {"a": 5.972, "c": 3.508}, "sites": [["K", "2e", 0, 0.5, 0.5], ["Al", "1a", 0, 0, 0], ["H", "1b", 0, 0, 0.5], ["F", "4j", 0.2125, 0.2125, 0]], "relaxed_in": "r²SCAN", "starting_structure": "a calculated one, made by putting other elements into a structure from the Materials Project or the Crystallography Open Database and relaxing it with the learned potential PET-OMat"}, "ground_state": {"method": "r²SCAN", "program": "dft", "energy_above_hull_meV_per_atom": 19, "magnetic_order": "none"}, "notes_on_the_results": {"notes": ["Holes, whose edge lies at A: 51 mₑ in the ab plane and 2.76 along c, with a harmonic mean of 7.48. Their density-of-states mass, with all bands and valleys, is 10.0 mₑ. At the edge's own wavevector, the next band lies 1.87 eV lower. Among the states within 0.1 eV of the edge, that vertical distance falls to about 1.47 eV."]}, "run_times": {"this_property": ["r²SCAN single point with band energies, 2 runs (8 atoms, 72 k-points): 6 s (bands at 68 k-points) and 7 s (bands at 54 k-points) on 4 vCPUs (Intel Xeon).", "r²SCAN single point with band energies, 3 runs (8 atoms, 72 k-points): from 3 s (bands at 241 k-points) to 5 s (bands at 320 k-points) on 16 vCPUs (Intel Xeon), summing to 13 s.", "BoltzTraP2, band interpolation and Boltzmann transport (8 atoms, 2 bands, 323 irreducible k-points): 3 s on 4 vCPUs (Intel Xeon).", "Together these used 4.5 vCPU-minutes."]}}